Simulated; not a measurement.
{"formula": "MgRh5Al4", "space_group": "P4/mmm", "property": "relaxed structure and formation energy", "method": {"name": "r²SCAN", "program": "dft", "known_error": "On alloys and other crystals with few anions or none in our tests, it missed measured formation enthalpies by 0.05 eV per atom and volumes by 1.5% on average. Its competing phases and elements may have used any of our builds. Put on one zero, their energies agreed within 0.13 meV per atom in nine of ten, but about one magnetic run in fifty ended in another state."}, "notes": ["A learned potential took the relaxation's first steps, and DFT finished it. No distortion of lower symmetry was looked for, except any that an order of spins or orbitals brings, so the crystal may be unstable against one.", "The hull is built from a list of measured and predicted phases of these elements, in the same method. Most of those were relaxed by a learned potential and then loosely by DFT, which in a few left the potential's cell as it was.", "In our tests the cohesive energies of 22 transition metals missed by 0.4 eV per atom on average, and a compound carries its elements' errors in proportion.", "The states at the Fermi level are averaged over about 0.1 eV.", "A label such as Rh1 counts that element's sites, in the structure's order.", "The formation energy is relative to hcp Mg, fcc Rh and fcc Al.", "Our list of phases has no other structure of this formula, so none was compared."], "values": {"formation_energy_eV_per_atom": -1.077, "energy_above_hull_meV_per_atom": 13, "cohesive_energy_eV_per_atom": 5.41, "band_gap_eV": 0.0, "states_at_fermi_level_per_eV_per_atom": 0.15, "unenhanced_sommerfeld_coefficient_mJ_per_K2_per_mol_of_atoms": 0.36, "density_g_per_cm3": 7.97, "volume_Å3_per_atom": 13.47, "magnetic_order": "none", "dimensions_of_bonding": 3, "is_polar": false, "nearest_neighbours_Å": {"Rh–Al": 2.52, "Mg–Rh": 2.68}, "neighbours": {"Mg": "8 Rh at 2.68 Å, 4 Mg at 2.99 Å and 2 Al at 3.03 Å", "Rh1": "8 Al at 2.59 Å and 6 Rh (2 at 2.95 and 4 at 2.99 Å)", "Rh2": "4 Al at 2.52 Å, 4 Mg at 2.68 Å and 5 Rh (1 at 2.93 and 4 at 2.99 Å)", "Rh3": "8 Al (4 at 2.57 and 4 at 2.62 Å) and 6 Rh (1 at 2.93, 1 at 2.95 and 4 at 2.99 Å)", "Al1": "8 Rh (4 at 2.52 and 4 at 2.62 Å), 5 Al (4 at 2.99 and 1 at 3.01 Å) and 1 Mg at 3.03 Å", "Al2": "8 Rh (4 at 2.57 and 4 at 2.59 Å) and 6 Al (4 at 2.99, 1 at 3.00 and 1 at 3.01 Å)"}, "lowest_mixture_of_other_formulas": [{"formula": "MgRh6Al5", "space_group": "Immm", "share_of_atoms": 0.6, "formation_energy_eV_per_atom": -1.107, "structure_is_from": "Alexandria"}, {"formula": "MgRh4Al3", "space_group": "P4/mmm", "share_of_atoms": 0.4, "formation_energy_eV_per_atom": -1.063, "structure_is_from": "Alexandria"}], "energy_above_that_mixture_meV_per_atom": 13}, "structure": {"cell": {"a": 2.989, "c": 15.079}, "sites": [["Mg", "1a", 0, 0, 0], ["Rh", "1d", 0.5, 0.5, 0.5], ["Rh", "2h", 0.5, 0.5, 0.1098], ["Rh", "2h", 0.5, 0.5, 0.3041], ["Al", "2g", 0, 0, 0.2011], ["Al", "2g", 0, 0, 0.4005]], "relaxed_in": "r²SCAN", "before_relaxation": {"source": "a calculated one from the Open Quantum Materials Database", "space_group": "P4/mmm", "cell": {"a": 3.016, "c": 15.235}, "sites": [["Mg", "1a", 0, 0, 0], ["Rh", "1d", 0.5, 0.5, 0.5], ["Rh", "2h", 0.5, 0.5, 0.1102], ["Rh", "2h", 0.5, 0.5, 0.3043], ["Al", "2g", 0, 0, 0.2011], ["Al", "2g", 0, 0, 0.4005]]}}, "notes_on_the_results": {"notes": ["The relaxed crystal is itself among the listed phases, one from OQMD.", "No lower state came from starting with parallel spins."]}, "run_times": {"relaxation_and_ground_state": ["The learned potential PET-MAD, first guess at the structure, which DFT may not use (10 atoms): 13 s on 4 vCPUs (AMD EPYC).", "r²SCAN single point, 5 runs (10 atoms): from 7 s (288 k-points, light settings) to 18 s (288 k-points, spin-polarised, light settings) on 4 vCPUs (AMD EPYC), summing to 59 s.", "r²SCAN relaxation (10 atoms, 324 k-points, 5 steps): 7 s on 16 vCPUs (AMD EPYC).", "r²SCAN single point with band energies (10 atoms, 324 k-points, bands at 169 k-points): 8 s on 16 vCPUs (AMD EPYC).", "Together these used 8.8 vCPU-minutes."]}}